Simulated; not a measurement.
{"step": "Al(CH2CHCH2)I* → Al(CH2CHCH2)* + I*", "face": "NiAl(100)", "about": "Part of a network of reactions for the thermal atomic layer deposition of NiAl on itself. The slab was cut from the crystal at rev-vdW-DF2's lattice (a = 2.881 Å), and is 8.6 Å thick, with its lowest 57% of atoms held and Al outermost. In rev-vdW-DF2 its surface energy is 26% above that of the lowest face that was tried, (110), at chemical potentials midway between those of the film's equilibria with its two neighbouring solids. In rev-vdW-DF2's tests of this slab with Cl, CO and an adatom, a finer k-mesh than the energies' moved an energy of adsorption by up to 0.02 eV (1.4%), a wider cell (where the site was the same) by 0.007 eV (0.4%), and more held layers by 0.03 eV (1.9%), where the percentages are of those energies' mean size.", "method": "Plane-wave PAW DFT in our DFT code. rev-vdW-DF2 made the structures and vibrations, from starts that learned potentials proposed, and r²SCAN+rVV10, optB88-vdW and RPBE are single points on those structures. optB88-vdW is close kin to rev-vdW-DF2, so their agreement shows little, and RPBE has no dispersion, so it binds large fragments too weakly. A star marks what is adsorbed. Each fragment is alone in its cell on a clean face, where a film that grows is crowded and rough. Energies are electronic, with no zero-point energy unless they say so. The slab is Al48Ni36, with its lowest 48 atoms held, in a cell of 1.00 nm² by 25 Å, with a dipole correction. Its k-mesh is 2×2 shifted for structures and 3×3 shifted for energies, which are extrapolated from a Gaussian smearing of 0.2 eV. Each energy had a search for lower electronic states. rev-vdW-DF2's also tested for a magnet, and the other methods have spin only where it found one. Wavenumbers are with the slab held still, so by the reduced mass the stretch of a bond to one of its atoms is too low, by up to about half where that atom is much the lighter. Reactants and products are each at their lowest found, and apart, from runs that aren't among those timed here. Atoms count as bonded within 1.22 times the sum of their covalent radii plus 0.1 Å, and hollows of different stacking aren't told apart.", "search": "The learned potential PET-MAD began 18 scans and 40 guesses with the bonds half made, and refined the lowest, which it also tried at 24 other places. Another learned potential climbed from 32 copies of the lowest tops. DFT tried 3 of the lowest paths, and a lower one may exist. Moves between sites and conformers are taken to be faster than the step. One calculator jumped between all these structures, which is the likely cause of any warning on its trajectory's energy.", "known_errors": ["Against 15 barriers of small molecules on Ru, Rh, Ir and NiAl, derived from measurements (three are those of functionals that match molecular beams, one of them RPBE), the mean absolute error was 0.41 eV (46% of the mean size) in rev-vdW-DF2, 0.50 (55%) in r²SCAN+rVV10, 0.35 (39%) in optB88-vdW and 0.16 (18%) in RPBE. On average rev-vdW-DF2 put the 7 from the gas 0.56 eV (77%) too low, the 5 splittings on the surface 0.29 eV (31%) too low and the 3 recombinations 0.28 eV (22%) too high. In rev-vdW-DF2, 29 differences between them of over 0.2 eV (0.87 on average) were 58% off, and 86% had the right sign. So rev-vdW-DF2 missed our pass mark (0.2 eV and 25%, with differences under 50% off and 85% right in sign). RPBE met it. Trends between faces are barely tested. No measured case had a halogen, a precursor or a large ligand, or was on Mo or a silicide.", "In all 26 whole reactions that were checked against tabulated enthalpies (of metal halides, carbonyls and RuO₄), all four methods put the way from the gaseous precursor to the film too far uphill, by a mean 1.6 to 1.9 eV a molecule (47% to 57% of the mean size). Their spread doesn't show this error, and how it's shared among the steps is unknown.", "A random 162 steps were searched again on PET-MAD alone, about three times as hard and from another seed. In rev-vdW-DF2 its top was over 0.1 eV lower (about 14% of a typical barrier) in 24, and that much higher in 11. Only 10 of the lower ones were converged saddles that lead to the products, and those were at most 0.5 eV lower.", "As a test of the program alone, VASP made r²SCAN+rVV10 single points on the same structures for 1099 steps of smaller fragments without spin. Its barriers differed from our DFT code's by a mean 0.004 eV (0.6% of their mean size), and by at most 0.03."], "outcome": "The top is a saddle that was converged on DFT's forces, with a negative curvature along its mode. DFT relaxations from its two sides gave the structures before and after it. Those could stop at 0.05 eV/Å, so either may be a shelf and no true minimum. The Al–I distance is already 3.42 Å in the minimum before this saddle, which is past what counts as a bond. DFT also followed that first stretch, and its top lies 0.02 eV lower in rev-vdW-DF2, though that is no converged saddle.", "top_above_the_reactants_eV": {"rev-vdW-DF2": 0.03, "r²SCAN+rVV10": -0.01, "optB88-vdW": 0.06, "RPBE": 0.13, "range": "0.14 eV, of values near zero (0.07 eV without RPBE)"}, "reaction_energy_eV": {"rev-vdW-DF2": -0.32, "r²SCAN+rVV10": -0.5, "optB88-vdW": -0.23, "RPBE": -0.24, "range": "0.27 eV, 84% of their mean size (0.27 eV without RPBE)", "signs": "agree"}, "rates": {"about": "By transition-state theory, at kT/h over the highest in free energy of the top and the two sides, with no tunnelling, diffusion or count of equivalent paths. Where two fragments meet, a constant is per site, and is to be multiplied by both coverages. The adsorbate's atoms vibrate harmonically on a rigid slab, with imaginary modes and those under 50 cm⁻¹ raised to that, which understates the entropy of what is loosely bound.", "°C": [200, 300, 400], "forward": {"rev-vdW-DF2_zero_point_change_to_the_top_eV": -0.01, "rev-vdW-DF2_prefactor_over_the_top_at_300_°C_per_s": "1.3e+12", "log10_rate_constant_per_s": {"rev-vdW-DF2": [11.9, 11.9, 11.9], "r²SCAN+rVV10": [12.3, 12.3, 12.3], "optB88-vdW": [11.6, 11.7, 11.8], "RPBE": [10.8, 11.0, 11.2], "range": [1.5, 1.3, 1.1], "range_without_RPBE": [0.7, 0.6, 0.5]}}, "backward": {"rev-vdW-DF2_zero_point_change_to_the_top_eV": 0.02, "rev-vdW-DF2_prefactor_over_the_top_at_300_°C_per_s": "1.7e+12", "log10_rate_constant_per_s": {"rev-vdW-DF2": [8.4, 9.0, 9.5], "r²SCAN+rVV10": [6.8, 7.8, 8.4], "optB88-vdW": [9.1, 9.6, 10.0], "RPBE": [8.1, 8.8, 9.3], "range": [2.3, 1.8, 1.6], "range_without_RPBE": [2.3, 1.8, 1.6]}}}, "in_rev-vdW-DF2": {"apart": {"Al(CH2CHCH2)I*": "Al to 2 Al; C to 1 Al (×2); I to 1 Al", "Al(CH2CHCH2)*": "Al to 4 Al; C to 1 Al (×3)", "I*": "I to 2 Al"}, "along_the_path": {"before": {"eV_against_the_top_on_the_structures_mesh": -0.02, "parting_Al1–I10_Å": 3.42, "bonded": "Al to 2 Al; C to 1 Al (×2); I to 1 Al"}, "top": {"eV_against_the_top_on_the_structures_mesh": 0.0, "parting_Al1–I10_Å": 4.43, "bonded": "Al to 2 Al; C to 1 Al (×2); I to 1 Al"}, "after": {"eV_against_the_top_on_the_structures_mesh": -0.02, "parting_Al1–I10_Å": 4.88, "bonded": "Al to 2 Al; C to 1 Al (×2); I to 2 Al"}}, "at_the_top": {"bonds_to_the_slab_Å": {"Al1–Al(s)": [2.54, 2.55], "C2–Al(s)": [2.04], "C7–Al(s)": [2.04], "I10–Al(s)": [2.65]}, "own_bonds_Å": {"Al1–C5": 2.0, "C2–C5": 1.53, "C5–C7": 1.53}, "bader_charge_e": "not given, as its basins were doubtful", "work_function_eV": {"clean": 4.22, "with_it": 4.33}, "largest_move_of_a_slab_atom_Å": 0.17, "wavenumbers_cm-1": "10i 32 103 113 128 179 213 217 267 353 434 451 587 588 666 822 915 986 1002 1045 1101 1150 1224 1344 1366 2762 2781 2906 2939 2950", "structure_Å": "Al1 0.00 0.00 1.95; C2 1.32 -2.41 2.19; H3 0.49 -2.94 2.69; H4 2.23 -3.04 2.37; C5 1.52 -1.01 2.78; H6 1.53 -1.02 3.88; C7 2.74 -0.30 2.18; H8 2.92 0.67 2.67; H9 3.66 -0.91 2.35; I10 -2.90 3.30 2.51; Al(s) 0.28 1.63 0.02; Al(s) -1.46 -0.88 0.05; Al(s) 1.05 -2.48 0.17; Al(s) 2.66 -0.05 0.16; Al(s) -2.11 3.13 -0.01"}}, "run_times": ["a search for a fragment's poses with the learned potential PET-MAD (94 atoms): 654 s on 16 vCPUs (AMD EPYC).", "a search for a step's saddles with the learned potential PET-MAD (94 atoms): 680 s on 16 vCPUs (AMD EPYC).", "rev-vdW-DF2 search for a saddle and its ends in our DFT code, with the learned potential PET-MAD choosing the steps, 3 runs (94 atoms): 241 to 342 s each on 16 vCPUs (AMD EPYC).", "rev-vdW-DF2 relaxation of a slab in our DFT code (84 atoms): 53 s on 16 vCPUs (Intel Xeon).", "rev-vdW-DF2 single point on a slab in our DFT code, with a search for lower electronic states, 3 runs (84 to 94 atoms): 25 to 516 s each on 16 vCPUs (AMD EPYC, Intel Xeon).", "r²SCAN+rVV10 single point on a slab in our DFT code, with a search for lower electronic states, 2 runs (84 to 94 atoms): 161 to 214 s each on 16 vCPUs (AMD EPYC, Intel Xeon).", "optB88-vdW single point on a slab in our DFT code, with a search for lower electronic states, 2 runs (84 to 94 atoms): 37 to 79 s each on 16 vCPUs (AMD EPYC, Intel Xeon).", "RPBE single point on a slab in our DFT code, with a search for lower electronic states, 2 runs (84 to 94 atoms): 44 to 58 s each on 16 vCPUs (AMD EPYC, Intel Xeon).", "searches for saddles and their ends with a learned potential, and not DFT (94 atoms): 15 s on one shared H100.", "rev-vdW-DF2 force constants of an adsorbate by finite differences in our DFT code, 2 runs (94 atoms): 387 to 661 s each on 16 vCPUs (AMD EPYC, Intel Xeon)."]}